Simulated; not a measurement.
{"formula": "LuNiSb", "space_group": "F-43m", "property": "large polarons", "method": {"name": "r²SCAN, by Fröhlich's model and Feynman's solution of it, from the band masses, the Born charges and the vibrations at Γ", "program": "dft", "known_error": "In our tests on six simple semiconductors and halides, the electrons' coupling lay within 20% of the value that follows from measurements in five (listed by Devreese, arXiv:cond-mat/0004497) and was half of it in CuCl (whose measured phonon we took from memory), and holes, edges of d or f bands and compounds of Pb, Bi or Po weren't tested."}, "notes": ["Spin–orbit coupling is left out. Where an edge is made of the levels of Sb, other than s levels, it can change that carrier's mass severalfold, and the other values change with the mass.", "Masses are in electron masses, at the polar phonons' energy from each band edge, and α is the Fröhlich coupling. The model leaves out short-range forces, which can trap a carrier whatever its α."], "caution": "Some of these results are doubtful; see the notes after them.", "structure": {"cell": {"a": 6.225}, "sites": [["Lu", "4a", 0, 0, 0], ["Ni", "4c", 0.25, 0.25, 0.25], ["Sb", "4b", 0.5, 0.5, 0.5]], "relaxed_in": "r²SCAN", "starting_structure": "a measured one from the Crystallography Open Database"}, "values": {"electron_frohlich_coupling": 0.198, "electron_polaron_binding_meV": 4.9, "electron_polaron_mass_m_e": 0.68, "hole_frohlich_coupling": 0.118, "hole_polaron_binding_meV": 2.9, "hole_polaron_mass_m_e": 0.3, "mean_longitudinal_polar_phonon_meV": 25}, "ground_state": {"method": "r²SCAN", "program": "dft", "energy_above_hull_meV_per_atom": 0, "magnetic_order": "none"}, "notes_on_the_results": {"notes": ["ε∞ is 16.76 and ε₀ is 19.7, and 1/ε∞ − 1/ε₀, as a mean over directions, is 0.00881. The longitudinal polar modes that screen most lie at about 25 meV.", "Electrons, at X: the conductivity mass is 0.65, and α uses ⟨√m⟩² = 0.92. Summed over the polar modes, α is 0.20, and with a mean phonon of 25 meV the length √(ħ/2mω) is 13.0 Å. The polaron is bound by 4.9 meV, and its mass is 0.68. With the band's anisotropy, the coupling adds to the polaron's mass, to first order, as α = 0.26 would in a round band. By direction and band, the masses run from about 0.46 to 11 or more, so one mass stands for them only roughly.", "Holes, at Γ: the conductivity mass is 0.29, and α uses ⟨√m⟩² = 0.33, over 3 bands. Summed over the polar modes, α is 0.12, and with a mean phonon of 25 meV the length √(ħ/2mω) is 21.7 Å. The polaron is bound by 2.9 meV, and its mass is 0.30. By direction and band, the masses run from about 0.097 to 1.6 or more, so one mass stands for them only roughly.", "Each band within 0.12 eV of an edge is calculated out to 0.4 Å⁻¹ from it, and interpolated smoothly between the calculated directions. The conductivity mass is from the carriers' mean squared speed in those bands, by Boltzmann's weights. Their kT is set to two fifths of the phonons' energy, so that a parabolic band's current would be carried at that energy.", "For the coupling and the range of masses, a band is taken as a parabola in each direction, which understates α and the polaron's mass where it flattens further out. Where it doesn't reach the phonons' energy, the parabola is fitted where it comes nearest to that, and is rough. In the coupling, a split-off band counts by its Boltzmann factor at 300 K, or is left out if it's over 0.04 eV away and flat in some direction. A polaron's mass is the conductivity mass times the factor that Feynman's whole solution gives for the ellipsoid that best fits its band.", "With so narrow a calculated gap, ε∞ and a light band's mass can be far off, and the polarons' values with them.", "The remaining notes are on the crystal's structure and ground state.", "Without spin–orbit coupling, a narrow gap in r²SCAN of a compound of Sb, Te, Hg or Tl can be too wide as well as too narrow."]}, "run_times": {"this_property": ["r²SCAN DFPT Γ-point phonons, permittivity and Born charges with their ground state (3 atoms, 7×7×7 k-mesh, further k-points of its own for the field's response): 19 s on 4 vCPUs (Intel Xeon 6975P-C).", "r²SCAN single point with band energies, 2 runs (3 atoms, 7×7×7 k-mesh): 6 s (bands at 56 k-points) and 6 s (bands at 49 k-points) on 4 vCPUs (AMD EPYC).", "r²SCAN single point with band energies (3 atoms, 7×7×7 k-mesh, bands at 169 k-points): 10 s on 4 vCPUs (Intel Xeon).", "Together these used 2.7 vCPU-minutes."]}}